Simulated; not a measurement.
{"formula": "YAgS2", "space_group": "R-3m", "property": "spin–orbit splittings at the band edges", "method": {"name": "r²SCAN with spin–orbit coupling", "program": "dft", "known_error": "In our tests on 11 semiconductors with no atom heavier than tellurium, r²SCAN's split-off energies were typically 5% under the measured ones (in Carrier and Wei, arXiv:cond-mat/0403409), while its gaps are usually too narrow, and its spin splittings have had only one test against measurement (Sakano et al., arXiv:1205.3005)."}, "notes": ["The bands, and so the gap, were made self-consistent with spin–orbit coupling, with no atom moved.", "The crystal has an inversion, which with time reversal keeps every level twofold, so no band's spins are split.", "Coordinates of k are in the reciprocal axes of the conventional cell.", "The remaining notes are on the crystal's structure and ground state.", "r²SCAN+rVV10 puts Cu's and Ag's filled d levels too high, so such a compound's gap is typically 0.6 to 1.1 eV too narrow, and can close."], "structure": {"cell": {"a": 4.032, "c": 22.571}, "sites": [["Ag", "3a", 0, 0, 0], ["Y", "3b", 0, 0, 0.5], ["S", "6c", 0, 0, 0.1035]], "relaxed_in": "r²SCAN+rVV10", "starting_structure": "a calculated one from the Alexandria database"}, "values": {"r²SCAN_gap_without_the_coupling_eV": 2.46, "r²SCAN_gap_with_the_coupling_eV": 2.4, "valence_top_at": "zone-boundary point k = (0, 0, 1.5)", "conduction_bottom_at": "near k = (0.37, 0.01, 1.42)", "valence_spin_splitting_meV": 0, "valence_spin_splitting_coefficient_α_eV_Å": 0, "conduction_spin_splitting_meV": 0, "conduction_spin_splitting_coefficient_α_eV_Å": 0}, "ground_state": {"method": "r²SCAN+rVV10", "program": "dft", "energy_above_hull_meV_per_atom": 79, "magnetic_order": "none"}, "notes_on_the_results": {"notes": ["Without the coupling, neither edge is a threefold level that lies clear of the other bands, so no split-off energy is given.", "The remaining notes are on the crystal's structure and ground state.", "The crystal lies 79 meV per atom above another structure of this formula, one built by analogy with a form of YAgTe₂, in space group P-42_1m."]}, "run_times": {"this_property": ["r²SCAN single point, 2 runs (4 atoms): 4 s (100 k-points) and 6 s (400 k-points) on 4 vCPUs (Intel Xeon).", "r²SCAN single point with band energies, 3 runs (4 atoms, 100 k-points): from 5 s (bands at 18 k-points) to 8 s (bands at 68 k-points) on 4 vCPUs (Intel Xeon), summing to 19 s.", "r²SCAN+SOC single point with band energies (4 atoms, 100 k-points, with a search for the band edges over many further k-points): 7 s on 16 vCPUs (Intel Xeon).", "Together these used 3.8 vCPU-minutes."]}}